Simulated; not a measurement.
{"formula": "LaSc2NiIr2Sn3", "space_group": "Amm2", "property": "Bader charges", "method": {"name": "r²SCAN, with Bader's analysis of the density", "program": "our DFT code", "known_error": "In our tests on over 100 crystals, our DFT code's and VASP's mean charges of an element differed by 0.01 e in the median, and by about 0.3 e at most, in perchlorates, where our DFT code's match a calculation with all the electrons."}, "notes": ["A Bader charge is not an oxidation state: in a salt it's usually smaller, and in an alloy it also counts how the atoms share the space.", "Our own script averages the atoms' charges, and gives any maximum of the density on a bond between two like atoms of a non-metal or metalloid to those atoms.", "Electrons between the atoms, as in an electride, count as an atom's unless the density has a maximum there.", "The values leave out spin–orbit coupling."], "values": {"mean_charges_e": {"La": 1.36, "Sc": 1.62, "Ni": -0.78, "Ir": -1.75, "Sn": -0.11}, "mean_basin_volumes_Å3": {"La": 19.5, "Sc": 11.3, "Ni": 16.3, "Ir": 26.8, "Sn": 22.5}}, "structure": {"cell": {"a": 3.725, "b": 12.979, "c": 7.421}, "sites": [["La", "2a", 0, 0, 0], ["Sc", "4d", 0, 0.2041, 0.3851], ["Ni", "2a", 0, 0, 0.5836], ["Ir", "4e", 0.5, 0.1725, 0.0874], ["Sn", "2b", 0.5, 0, 0.3426], ["Sn", "4e", 0.5, 0.1321, 0.7089]], "relaxed_in": "r²SCAN", "starting_structure": "a calculated one from the Open Quantum Materials Database"}, "ground_state": {"method": "r²SCAN", "program": "our DFT code", "energy_above_hull_meV_per_atom": 114, "magnetic_order": "none"}, "run_times": {"this_property": ["Our DFT code, r²SCAN single point with Bader charges (9 atoms, 540 k-points): 60 s on 4 vCPUs (AMD EPYC)."]}}